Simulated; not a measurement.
{"material": "amorphous Si₇₆N₂₄ at 2.386 g/cm³", "family": "covalent amorphous films", "design": {"base": "Si", "second": "N", "second_percent": 24, "third": null, "third_percent": 0, "fourth": null, "fourth_percent": 0, "packing": 94}, "nominal_atomic_percent": {"N": 24.0, "Si": 76.0}, "method": "One cell of this glass, which learned potentials quenched from the melt and DFT then relaxed. One cell's values scatter about the glass's. Springs hindered gas molecules from forming while it was hot, and where there is Si they also hinder any O from bonding to C or H. The density is an input. So fast a quench leaves far more dangling bonds than a real film has, and the composition may really crystallise or unmix. VASP then calculated the cells in r²SCAN+rVV10 at one k-point, without spin. A cell counts as relaxed if no force is over 0.15 eV/Å. A learned potential proposes how the ions follow a strain or a field, and directions in which it slides are pinned. That can leave one cell's modulus a fifth too high. The moduli are Voigt's averages, an upper bound. Neighbours are counted within 0.4 Å of the sum of their covalent radii but not across four-membered rings, and their means are over the atoms other than hydrogen. The mean bond length averages each kind of bond's median, and leaves out bonds to hydrogen. The formation energy is from the elements' crystals and molecules, whose runs had their own cutoff and k-meshes, with no correction. The electrons' responses are plain r²SCAN's. The spectrum is of independent electrons on a finer mesh, with the empty bands raised by HSE06's shift. The index is at 633 nm, from ε∞ in a finite field, with that spectrum's dispersion. A defect's absorption can pull a cell's index below √ε∞.", "check_against_measurements": {"summary": "Against measurements on deposited films, at their measured densities, this method's mean error, and its root-mean-square error in a change, were: Young's modulus 15% high and 31% (9 cases, and 4 with no value); index 31% high and 76% (10 cases, and 7 with no value); dielectric constant κ 4% low and 23% (13 cases, and 1 with no value). Over amorphous materials of all sorts, they were 1% high and 2% for 50 bond lengths, and 1% high and 13% for 53 coordination numbers. The index did no better than predicting no change. No formation energy or thermal conductivity was compared.", "properties": {"Young's modulus": {"bar": "missed, with an error in a change of 31%, against a bar of 22% and 143% for predicting no change", "least_change_taken_as_resolved": "37%"}, "dielectric constant κ": {"bar": "missed, with an error in a change of 23%, against a bar of 15% and 40% for predicting no change", "least_change_taken_as_resolved": "27%"}, "mean bond length": {"bar": "missed, with an error in a change of 2.7% among films, against a bar of 2% and 22% for predicting no change", "least_change_taken_as_resolved": "4%"}, "mean coordination number": {"bar": "missed, with an error in a change of 13% (15% among films), against a bar of 10% and 69% for predicting no change", "least_change_taken_as_resolved": "17%"}}, "failed": {"refractive index": "an error in a change of 76%, against a bar of 3.5% and 18% for predicting no change"}}, "doubts": ["Its gap in r²SCAN is under 0.25 eV on the spectrum's finer mesh, and defect levels often inflate such a cell's ε∞, which here is 10.7."], "atoms_in_the_cell": {"N": 24, "Si": 76}, "density_g_per_cm3": 2.386, "youngs_modulus_gpa": 142.922, "mean_coordination": 3.72, "mean_bond_length_angstrom": 2.138, "formation_energy_ev_per_atom": -0.255, "pressure_gpa": -2.812, "static_dielectric_constant": 12.84, "refractive_index": 3.419, "bulk_modulus_gpa": 87.552, "shear_modulus_gpa": 58.196, "electronic_dielectric_constant": 10.704, "hse06_gap_between_levels_at_gamma_ev": 0.638, "failures": [], "structure_from_the_learned_potential": {"cubic_cell_side_angstrom": 11.98, "positions_angstrom": {"N": [[1.961, 0.979, 1.289], [3.379, 11.974, 8.729], [4.113, 8.577, 0.123], [2.145, 4.488, 2.99], [5.525, 6.198, 11.914], [4.023, 3.907, 9.816], [3.282, 3.307, 0.391], [4.422, 9.419, 9.361], [7.45, 0.98, 11.19], [7.383, 3.696, 3.225], [6.125, 11.771, 8.849], [3.505, 6.75, 9.975], [1.911, 1.481, 10.523], [6.083, 1.992, 1.527], [4.895, 4.608, 2.174], [3.216, 11.109, 11.488], [6.261, 3.554, 11.363], [3.179, 10.325, 2.25], [8.701, 2.916, 0.77], [2.87, 6.16, 0.756], [4.711, 1.327, 10.805], [5.919, 10.701, 11.412], [7.518, 5.37, 1.118], [3.108, 4.883, 7.747]], "Si": [[2.895, 5.161, 9.478], [8.441, 4.057, 8.044], [3.241, 4.602, 1.586], [6.478, 2.077, 5.951], [10.24, 6.746, 11.097], [10.085, 1.944, 0.232], [4.638, 10.674, 6.012], [11.439, 5.531, 0.667], [1.224, 0.015, 4.528], [10.465, 9.102, 11.417], [2.187, 8.012, 7.178], [11.954, 6.769, 3.879], [5.329, 0.523, 2.103], [3.074, 1.425, 7.696], [10.712, 4.984, 2.754], [9.018, 0.617, 10.497], [7.015, 10.451, 6.027], [1.281, 6.992, 0.684], [7.16, 2.331, 0.229], [6.073, 0.229, 10.539], [6.86, 5.189, 11.439], [8.155, 2.85, 4.547], [0.344, 7.899, 10.64], [11.853, 3.479, 11.68], [0.411, 8.528, 2.4], [3.248, 0.446, 10.381], [10.943, 10.544, 7.945], [10.612, 10.124, 5.605], [7.314, 8.08, 6.64], [11.253, 0.894, 7.939], [8.675, 10.889, 4.453], [3.176, 8.972, 5.313], [10.77, 7.186, 7.716], [4.956, 1.591, 4.231], [4.405, 9.88, 11.049], [0.613, 3.607, 3.319], [4.181, 6.917, 4.863], [4.485, 9.215, 1.742], [1.876, 2.279, 0.096], [4.013, 6.918, 11.637], [3.28, 0.626, 5.512], [10.712, 7.823, 5.502], [6.222, 4.191, 7.165], [1.971, 5.655, 6.691], [4.201, 3.53, 8.12], [8.484, 4.213, 1.969], [8.689, 6.79, 5.16], [3.986, 7.835, 8.661], [0.671, 4.212, 9.56], [9.345, 10.172, 9.674], [3.224, 11.739, 1.192], [5.458, 6.625, 6.924], [11.565, 3.65, 5.605], [1.184, 2.023, 8.986], [4.669, 10.866, 8.336], [0.398, 8.721, 8.45], [5.447, 7.606, 3.103], [1.989, 9.917, 3.491], [10.612, 10.013, 1.589], [0.863, 1.271, 2.617], [6.324, 10.597, 1.182], [7.695, 7.877, 3.381], [9.606, 1.032, 4.064], [8.624, 7.939, 8.601], [10.735, 0.479, 2.011], [8.463, 5.852, 9.756], [5.758, 3.21, 2.739], [4.602, 3.04, 11.157], [2.171, 5.737, 4.3], [9.043, 1.668, 8.412], [5.923, 5.899, 1.613], [9.289, 4.464, 5.794], [11.417, 1.249, 5.639], [8.371, 9.829, 2.343], [11.861, 5.072, 7.544], [7.183, 0.346, 7.548]]}}, "structure_relaxed_by_dft": {"cubic_cell_side_angstrom": 11.98, "positions_angstrom": {"N": [[1.976, 0.974, 1.279], [3.372, 0.004, 8.714], [4.111, 8.573, 0.123], [2.152, 4.462, 3.011], [5.521, 6.204, 11.923], [4.011, 3.893, 9.822], [3.282, 3.313, 0.4], [4.412, 9.417, 9.342], [7.44, 0.981, 11.194], [7.388, 3.701, 3.226], [6.116, 11.77, 8.843], [3.498, 6.739, 9.98], [1.9, 1.492, 10.516], [6.074, 2.004, 1.516], [4.898, 4.622, 2.185], [3.217, 11.109, 11.472], [6.256, 3.562, 11.357], [3.182, 10.317, 2.234], [8.703, 2.923, 0.762], [2.868, 6.166, 0.775], [4.7, 1.327, 10.803], [5.914, 10.699, 11.408], [7.512, 5.363, 1.12], [3.096, 4.881, 7.761]], "Si": [[2.878, 5.148, 9.501], [8.463, 4.057, 8.052], [3.243, 4.607, 1.599], [6.475, 2.079, 5.939], [10.245, 6.728, 11.109], [10.084, 1.927, 0.257], [4.617, 10.687, 5.981], [11.444, 5.519, 0.688], [1.193, 11.943, 4.542], [10.485, 9.061, 11.435], [2.174, 8.019, 7.152], [11.933, 6.764, 3.879], [5.339, 0.531, 2.086], [3.061, 1.438, 7.687], [10.725, 4.935, 2.771], [9.004, 0.614, 10.496], [6.991, 10.459, 5.987], [1.28, 6.996, 0.692], [7.153, 2.342, 0.223], [6.065, 0.234, 10.538], [6.852, 5.197, 11.436], [8.167, 2.851, 4.548], [0.341, 7.859, 10.617], [11.856, 3.468, 11.706], [0.423, 8.524, 2.411], [3.234, 0.452, 10.366], [10.934, 10.555, 7.901], [10.704, 10.162, 5.521], [7.286, 8.092, 6.611], [11.258, 0.917, 7.912], [8.679, 10.865, 4.449], [3.17, 8.976, 5.298], [10.791, 7.226, 7.711], [4.943, 1.575, 4.221], [4.399, 9.872, 11.037], [0.626, 3.558, 3.35], [4.168, 6.91, 4.884], [4.489, 9.221, 1.735], [1.876, 2.282, 0.097], [4.006, 6.918, 11.641], [3.249, 0.636, 5.49], [10.732, 7.846, 5.504], [6.227, 4.193, 7.202], [1.952, 5.667, 6.708], [4.2, 3.529, 8.126], [8.493, 4.216, 1.965], [8.724, 6.778, 5.176], [3.972, 7.821, 8.657], [0.664, 4.228, 9.594], [9.389, 10.126, 9.664], [3.239, 11.736, 1.18], [5.445, 6.614, 6.937], [11.611, 3.684, 5.64], [1.169, 2.042, 8.978], [4.651, 10.868, 8.318], [0.424, 8.768, 8.452], [5.445, 7.624, 3.13], [1.987, 9.918, 3.487], [10.639, 10.011, 1.604], [0.896, 1.239, 2.641], [6.326, 10.606, 1.173], [7.689, 7.916, 3.459], [9.601, 1.017, 4.075], [8.625, 7.964, 8.57], [10.755, 0.472, 2.03], [8.445, 5.874, 9.761], [5.76, 3.218, 2.745], [4.598, 3.037, 11.164], [2.151, 5.723, 4.31], [9.048, 1.65, 8.399], [5.926, 5.915, 1.624], [9.32, 4.453, 5.791], [11.427, 1.288, 5.617], [8.39, 9.806, 2.321], [11.834, 5.092, 7.588], [7.184, 0.332, 7.534]]}}, "run_times": ["melt and quenches on learned NEPs in LAMMPS, and an anneal on PET-MAD-S 1.6, 6 runs (100 atoms): 3,884 to 4,768 s each on 4 vCPUs (AMD EPYC).", "r²SCAN+rVV10 relaxation in VASP, 6 runs (100 atoms): 493 to 1,340 s each on 16 vCPUs (AMD EPYC, Intel Xeon).", "r²SCAN response to a field in VASP, with no result: 84 s on 16 vCPUs (AMD EPYC).", "r²SCAN+rVV10 elastic constants in VASP, 6 runs (100 atoms): 921 to 1,435 s each on 16 vCPUs (AMD EPYC, Intel Xeon).", "HSE06 levels in VASP, 4 runs (100 atoms): 130 to 325 s each on 16 vCPUs (AMD EPYC, Intel Xeon).", "r²SCAN optical spectrum in VASP, 4 runs (100 atoms): 517 to 743 s each on 16 vCPUs (AMD EPYC, Intel Xeon).", "r²SCAN response to a field in VASP, 3 runs (100 atoms): 1,839 to 2,850 s each on 16 vCPUs (AMD EPYC).", "r²SCAN+rVV10 force constants in VASP, 3 runs (100 atoms): 681 to 891 s each on 16 vCPUs (AMD EPYC, Intel Xeon).", "r²SCAN response to a field in VASP (again, by damped steps, as the Born charges had missed their sum rule) (100 atoms): 8,568 s on 16 vCPUs (AMD EPYC)."]}